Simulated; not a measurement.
{"formula": "Zn3BeSe4", "space_group": "I-42m", "property": "electric field gradients and quadrupole couplings", "method": {"name": "r²SCAN", "program": "dft", "known_error": "In our tests on 74 crystals, 83 quadrupole couplings of various elements lay typically 10% from the measured ones, and within 25% four times in five, though small ones can be far off."}, "notes": ["The gradients are for atoms at rest. Vzz is the tensor's principal value of largest size. A coupling is the size of eQVzz/h, for the isotope's tabulated quadrupole moment Q (Stone, IAEA, INDC(NDS)-0833, 2021). A site's number counts its element's sites in the structure's order.", "The remaining notes are on the crystal's structure and ground state.", "The gap in r²SCAN is typically 20 to 30% too narrow, by our tests."], "structure": {"cell": {"a": 5.542, "c": 11.049}, "sites": [["Zn", "2a", 0, 0, 0], ["Zn", "4d", 0, 0.5, 0.25], ["Be", "2b", 0, 0, 0.5], ["Se", "8i", 0.2342, 0.2342, 0.3815]], "relaxed_in": "r²SCAN", "starting_structure": "a calculated one from the Alexandria database"}, "values": {"sites": {"Zn1": {"Vzz_1e21_V_per_m2": 1.79, "asymmetry": 0.0, "Vzz_axis": "along c", "isotope": "67Zn", "quadrupole_coupling_size_MHz": 5.27, "highest_NQR_line_MHz": 1.58}, "Zn2": {"Vzz_1e21_V_per_m2": -0.74, "asymmetry": 0.0, "Vzz_axis": "along c", "isotope": "67Zn", "quadrupole_coupling_size_MHz": 2.17, "highest_NQR_line_MHz": 0.652}, "Be": {"Vzz_1e21_V_per_m2": 0.0}, "Se": {"Vzz_1e21_V_per_m2": 0.98, "asymmetry": 0.24}}}, "ground_state": {"method": "r²SCAN", "program": "dft", "energy_above_hull_meV_per_atom": 10, "magnetic_order": "none"}, "notes_on_the_results": {"notes": ["At Be, Vzz is under 0.005 in size, and is counted as zero."]}, "run_times": {"this_property": ["r²SCAN single point with electric field gradients (8 atoms, 245 k-points): 12 s on 4 vCPUs (AMD EPYC)."]}}